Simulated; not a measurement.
{"formula": "HfZrV2As2", "space_group": "I4mm", "property": "electric field gradients and quadrupole couplings", "method": {"name": "r²SCAN", "program": "dft", "known_error": "In our tests on 74 crystals, none a known magnet or with a U, 83 quadrupole couplings lay typically 10% from the measured ones, but small ones can be far off, and in four salts with nearly degenerate d orbitals Fe's Mössbauer splittings were mostly 1.6 to 3 times too large."}, "notes": ["The gradients are for atoms at rest. Vzz is the tensor's principal value of largest size. A coupling is the size of eQVzz/h, for the isotope's tabulated quadrupole moment Q (Stone, IAEA, INDC(NDS)-0833, 2021). A site's number counts its element's sites in the structure's order.", "Spin–orbit coupling is left out, which can move the gradients at and beside Hf. In our tests it moved some heavy elements' by next to nothing, and Bi's in Bi₂Se₃ by over half.", "The gradients are those of the magnetic state, whose order, uneven filling of the orbitals or slight distortion can give a site a gradient or an asymmetry that the structure's symmetry forbids. Where it makes a site's atoms differ, the largest is given. An NQR line leaves out the hyperfine field of that order, which would split it."], "caution": "Some of these results are doubtful; see the notes after them.", "values": {"sites": {"Hf": {"Vzz_1e21_V_per_m2": -15.1, "asymmetry": 0.0, "isotope": "177Hf", "quadrupole_coupling_size_MHz": 1229, "highest_NQR_line_MHz": 263}, "Zr": {"Vzz_1e21_V_per_m2": -5.74, "asymmetry": 0.0, "isotope": "91Zr", "quadrupole_coupling_size_MHz": 24.4, "highest_NQR_line_MHz": 7.33}, "V": {"Vzz_1e21_V_per_m2": -2.89, "asymmetry": 0.24, "isotope": "51V", "quadrupole_coupling_size_MHz": 3.63, "highest_NQR_line_MHz": 0.774}, "As1": {"Vzz_1e21_V_per_m2": 0.67, "asymmetry": 0.0, "Vzz_axis": "along c (towards a neighbouring Zr)", "isotope": "75As", "quadrupole_coupling_size_MHz": 5.04, "highest_NQR_line_MHz": 2.52}, "As2": {"Vzz_1e21_V_per_m2": 2.96, "asymmetry": 0.0, "Vzz_axis": "along c (towards a neighbouring Hf)", "isotope": "75As", "quadrupole_coupling_size_MHz": 22.2, "highest_NQR_line_MHz": 11.1}}}, "structure": {"cell": {"a": 3.754, "c": 14.117}, "sites": [["Hf", "2a", 0, 0, 0], ["Zr", "2a", 0, 0, 0.348], ["V", "4b", 0, 0.5, 0.1732], ["As", "2a", 0, 0, 0.5454], ["As", "2a", 0, 0, 0.8014]], "relaxed_in": "r²SCAN", "starting_structure": "a calculated one from the Open Quantum Materials Database"}, "ground_state": {"method": "r²SCAN", "program": "dft", "energy_above_hull_meV_per_atom": 7, "magnetic_order": "antiferromagnetic"}, "notes_on_the_results": {"notes": ["By Löwdin's projections, As1's p orbital along the axis of Vzz holds 1.30 electrons, and the two across it 1.29 each on average; As2's p orbital along the axis of Vzz holds 1.30 electrons, and the two across it 1.30 each on average. These counts move charge from anions to cations, so they compare only between sites with like neighbours, and to about 0.03 electron. In our tests an imbalance of under 0.2 electron followed the gradient poorly.", "At Hf, Zr and V, a coarser mesh of k-points may change the gradient by up to a quarter, or by 0.04 × 10²¹ V/m² where it is small.", "The remaining notes are on the crystal's structure and ground state.", "Only some starts reach its moments, and DFT often gives such a metal moments that the real one lacks, so this one's may not be real."]}, "run_times": {"this_property": ["r²SCAN single point with electric field gradients, 2 runs (6 atoms, spin-polarised): 1.8 min (1,944 k-points) and 2.1 min (4,096 k-points) on 16 vCPUs (AMD EPYC).", "r²SCAN single point (6 atoms, 1,125 k-points, spin-polarised): 79 s on 16 vCPUs (AMD EPYC).", "Together these used 83 vCPU-minutes."]}}